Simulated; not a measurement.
{"formula": "HfRhIr", "space_group": "P6_3/mmc", "property": "plasma frequency and Fermi velocity", "method": {"name": "r²SCAN", "program": "The DFT code and BoltzTraP2 26.3.1", "known_error": "In our tests on 28 metals, its plasma frequencies missed the measured ones by 13% in the median and were mostly too high, most of all in the magnets Fe and FeSn, at 1.7 and 2.6 times the measured."}, "notes": ["BoltzTraP2 interpolated the bands from 1105 irreducible k-points. The sums over the Fermi surface are at 300 K, without spin–orbit coupling. The plasma frequency is Drude's, unscreened. All electrons are taken to have one mean free path λ, which isn't calculated. Correlations that make electrons heavier are left out."], "values": {"plasma_frequency_eV": 4.28, "rms_fermi_velocity_1e5_m_per_s": 4.46, "resistivity_times_mean_free_path_1e-16_ohm_m2": 13.4, "lowest_plasma_frequency_eV": 3.65, "highest_plasma_frequency_eV": 5.32, "resistivity_times_mean_free_path_along_best_axis_1e-16_ohm_m2": 9.11, "resistivity_times_mean_free_path_along_worst_axis_1e-16_ohm_m2": 17.6}, "structure": {"cell": {"a": 4.475, "c": 5.487}, "sites": [["Hf", "2c", "1/3", "2/3", 0.25], ["Rh", "2d", "1/3", "2/3", 0.75], ["Ir", "2a", 0, 0, 0]], "relaxed_in": "r²SCAN", "starting_structure": "a calculated one from the Alexandria database"}, "ground_state": {"method": "r²SCAN", "program": "dft", "energy_above_hull_meV_per_atom": 78, "magnetic_order": "none"}, "notes_on_the_results": {"notes": ["The plasma frequency is 3.65 eV in the ab plane and 5.32 along c, with a root mean square of 4.28. On their own k-mesh, these sums have 0.56 states per eV and atom at the Fermi level.", "The resistivity times λ is 17.6 × 10⁻¹⁶ Ω m² in the ab plane and 9.11 along c, with a harmonic mean of 13.4."]}, "run_times": {"this_property": ["r²SCAN single point with band energies, 5 runs (6 atoms, 567 k-points): from 10 s (bands at 80 k-points) to 32 s (bands at 320 k-points) on 4 vCPUs (Intel Xeon), summing to 1.8 min.", "r²SCAN single point with band energies, 2 runs (6 atoms, 567 k-points): 8 s (bands at 1,105 k-points) and 10 s (bands at 432 k-points) on 16 vCPUs.", "BoltzTraP2, band interpolation and Boltzmann transport, 4 runs (6 atoms, 4 bands): from 5 s (80 irreducible k-points) to 14 s (1,105 irreducible k-points) on 4 vCPUs (AMD EPYC), summing to 32 s.", "Together these used 14 vCPU-minutes."]}}